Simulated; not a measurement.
{"formula": "Y3InS", "space_group": "Cmcm", "property": "magnetic moments under pressure", "method": {"name": "r²SCAN+rVV10, from cells of slightly less and more volume with the shape and atoms relaxed, at 0 K", "program": "dft", "known_error": "In our tests of r²SCAN on three strongly magnetic metals, the net moment's fall with pressure was within 12% of the measured one in two of them, but three times too small in YFe₂, and in 29 crystals whose d ln m/d ln V was 1 or more, another meta-GGA found no magnetic order in half, and typically differed by a factor of two in the rest."}, "caution": "The crystal's structure or ground state is in some doubt; see the notes after the results.", "structure": {"cell": {"a": 3.929, "b": 12.971, "c": 10.291}, "sites": [["Y", "4c", 0, 0.0542, 0.25], ["Y", "8f", 0, 0.3614, 0.0504], ["In", "4c", 0, 0.7474, 0.25], ["S", "4a", 0, 0, 0]], "relaxed_in": "r²SCAN+rVV10", "starting_structure": "a guess, made by putting other elements into another crystal's structure, and relaxing or resizing it with learned potentials"}, "values": {"log_moment_slope_with_log_volume": 0.85, "hydrostatic_bulk_modulus_GPa": 70.2}, "ground_state": {"method": "r²SCAN+rVV10", "program": "dft", "energy_above_hull_meV_per_atom": 0, "magnetic_order": "antiferromagnetic"}, "notes_on_the_results": {"notes": ["With 2% less and more volume (steps of 0.02 in ln V), and the shape and atoms relaxed, in the same magnetic order, the pressure changes by +1.46 and −1.35 GPa, which is a bulk modulus of 70.2 GPa. Each 1% of volume changes a by 0.33%, b by 0.42% and c by 0.25%.", "The integral of the spin density's size, which is 0.24 μB per atom, changes by −1.83% when squeezed and by +1.58% when stretched, so d ln m/d ln V is 0.85.", "The remaining notes are on the crystal's structure and ground state.", "Learned potentials relaxed some other structures of this formula and put them higher, and DFT didn't calculate them, so one may still be lower.", "Only some starts reach its moments, and DFT often gives such a metal moments that the real one lacks, so this one's may not be real."]}, "run_times": {"this_property": ["r²SCAN+rVV10 relaxation in a fixed cell, 6 runs (20 atoms, 180 k-points, spin-polarised): from 57 s (2 steps) to 94 s (4 steps) on 16 vCPUs (AMD EPYC), summing to 7.9 min."]}}